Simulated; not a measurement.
{"title": "Selective deposition: binding and first reactions of Et₂S₂ [diethyl disulfide] on amorphous Si₃N₄ with 4.3 NH₂ and 4.3 NH per nm²", "series": [{"series": "Selective deposition: Et₂S₂ [diethyl disulfide] on each surface", "what_changes": "the surface"}, {"series": "Selective deposition: each inhibitor on amorphous Si₃N₄ with 4.3 NH₂ and 4.3 NH per nm²", "what_changes": "the inhibitor"}], "method": {"slab": "The slab was cut from a glass that learned NEP potentials quenched from the melt, and that r²SCAN+rVV10 relaxed to zero stress. Its lower part is held, and the cut bonds there are capped with H. The learned PET-MAD-S 1.6 annealed both the glass and the slab's top, and r²SCAN+rVV10 then chose among several forms. For this record DFT relaxed all but the 39 held atoms of the slab's 105 (Si₃₁N₄₆H₂₈), in a periodic cell of 10.73 by 10.87 Å at 87° (1.16 nm²) that is 32.5 Å high.", "dft": "Plane-wave PAW DFT, with a cutoff of 510 eV (around which the plane waves fade out), the Γ point alone, Gaussian smearing of 0.01 eV and a dipole correction. Each gas is one molecule in a box, at the same cutoff. Structures were converged on r²SCAN+rVV10's own forces, to 0.03 eV/Å unless a doubt says otherwise, by our optimiser, in which a learned potential only chooses the next point. Each energy is then a single point with a search for lower electronic states, magnetic ones included. The values in HSE06-D3(BJ), optB88-vdW, rev-vdW-DF2 and ωB97M-V are such single points on r²SCAN+rVV10's structures, and not those methods' own minima or saddles.", "search_for_poses": "Poses of the whole molecule were proposed by the learned potential PET-MAD-S 1.6.0 and another learned potential, from 240 starts and by brief heating. DFT relaxed 6 of the lowest. The bound state is the lowest that stayed whole, of those and of the reactions' own starts, and a lower one may exist.", "search_for_reactions": "None of the sorts of reaction that we search suits this molecule and face, so only its binding was calculated. That doesn't show that it can't react.", "states": "All of these are r²SCAN+rVV10's, unless a key names another method. An atom's number is its place in the cell, and a bonded neighbour is any atom within about 1.3 times the sum of the covalent radii, which at a saddle can be a mere contact. An imaginary wavenumber is from DFT's curvature along a direction that the optimiser's model gave, so its size is a lower limit. A slab's gap and edges are those of the whole thin slab at its k-points, surface states and underside included, so they aren't the material's own. Where a molecule has no bound empty level, its LUMO is a state of its box. The dipole is the whole cell's, and is positive where its positive end is on top. Positions are those of the molecule and the atoms that hold it, with the vacuum along +z."}, "known_errors": ["This method's transition states missed our check against measurements: r²SCAN+rVV10 put 18 of 19, mostly of small molecules on silicon and metals, lower against the gas than experiments do, and was off by 0.38 eV on average (76% of their mean size, or 3.7 decades in a rate at 250 °C), and rev-vdW-DF2 by 0.30 eV (59%). A second check judged r²SCAN+rVV10's mean errors by pass marks that we fixed beforehand. Its measurements are mostly of small molecules, and its desorptions mostly of weakly bound ones, near 200 K. The 55 free-energy barriers to desorption from metals were 22% off, mostly too high, which passes, but is no better than guessing one value for all (rev-vdW-DF2 was 30% off, mostly too low, and misses). Without Au and Ag r²SCAN+rVV10's error is 32%, which would miss. The 31 on bare oxides and graphite were 18% off, which passes (rev-vdW-DF2 was 29% off, and misses). The 20 prefactors of desorption were 1.5 decades off, mostly too high, which only just passes, but is no better than guessing one value for all. The 16 free-energy barriers to a first reaction on metals were 26% off, mostly too low, which misses (rev-vdW-DF2 was 26% off, mostly too low, and misses). The 14 free-energy barriers to a layer's decomposition on metals were 51% off, mostly too high, which misses, and is no better than guessing one value for all (rev-vdW-DF2 was 50% off, and misses). The worst was four times too high, in a perfect layer that left its fragments no free site, and 3 more layers gave no value. The 10 chances that a precursor reacts at a collision were 4.2 decades off, too high in 8, which misses, and is no better than guessing one value for all (rev-vdW-DF2 was 4.0 decades off, too high in 8, and misses). About half of those references are our estimates from the dose that saturates a face, whereas the calculation is for its best site. The 12 chances that H₂ or CH₄ reacts at a collision with a metal were 1.6 decades off, too high in 12, which passes (rev-vdW-DF2 was 1.0 decades off, too high in 10, and passes). The 43 full layers' densities were 27% off, which misses. On metals the outcome was right for 42 of 43 molecules that react on heating, and 18 of 27 that leave whole, which misses. Another 5 of its slowest cases hadn't ended. No rate was checked for a precursor of Mo, Ru or Hf, on a native oxide, or for any precursor on a layer.", "In r²SCAN+rVV10, 39 bound states moved by 0.02 eV on average (1% of the binding), and by 0.2 eV at most. The tops of 34 fastest reactions moved by 0.11 eV (11% of the barrier): four were lower by 0.1 to 0.5 eV, and three were higher, the worst by 0.8 and 1.2 eV. Once a slower reaction's top fell by 0.5 eV, which made it the fastest. Both searches share their potentials and their rules for sites, so they can miss the same path.", "Outside the rates, energies are electronic ones, extrapolated to no smearing, with no zero-point, thermal or entropy terms and no spin–orbit coupling. They hold for this slab and coverage, and the slab's size wasn't varied for this case.", "The face is one ideal slab, without steps, defects or impurities other than any that its description names, and it carries one such molecule in each cell.", "These are calculated steps on ideal slabs, and no forecast of whether or where a film grows, even where the methods agree. A rule that we built on such steps called 22 of 50 published cases of selective deposition rightly (44%), where always saying “no selectivity” gets 25.", "The Si₃N₄ slab isn't in its lowest form. The values here count from the slab as it was prepared, unless they say otherwise."], "doubts": ["This is one patch of 1.2 nm² of one glass, whose sites differ from each other and from other patches'. Its top has tetrahedra that share an edge, which may be unusually reactive."], "binding": {"value": {"quantity": "adsorption energy, which is negative where it binds. With its sign turned it's the barrier to desorption, if none lies in the way of adsorption", "eV": {"r²SCAN+rVV10": -0.73, "HSE06-D3(BJ)": -0.89, "optB88-vdW": -0.87, "rev-vdW-DF2": -0.66, "ωB97M-V": -0.79}, "agreement": "The slab's 5 methods with dispersion agree on the sign, and span 0.23 eV, or 32% of r²SCAN+rVV10's value."}, "relaxed_poses_above_the_lowest_in_r²SCAN+rVV10_eV": "0.00, 0.00, 0.01, 0.05, 0.07, 0.09. These are the relaxations' own energies, before any search for a lower magnetic state.", "held_by": "2 hydrogen bonds between its S and the face's H", "shortest_distances_Å": {"its S to the face's H": 2.51}, "states": {"the surface alone": {"bonded_neighbours_Å": {"H99": "N97 1.01", "H101": "N100 1.01"}, "bader_charges_e": {"H99": 0.38, "H101": 0.38}, "gap_eV": {"r²SCAN+rVV10": 3.77, "HSE06-D3(BJ)": 4.4}, "band_edges_from_the_vacuum_eV": {"r²SCAN+rVV10": {"highest_filled": -4.53, "lowest_empty": -0.76}, "HSE06-D3(BJ)": {"highest_filled": -5.15, "lowest_empty": -0.75}}, "dipole_e_Å": 0.48}, "the free molecule": {"bonded_neighbours_Å": {"S108": "C107 1.83, S109 2.03"}, "bader_charges_e": {"S108": -0.04}, "homo_lumo_gap_eV": {"r²SCAN+rVV10": 4.8, "HSE06-D3(BJ)": 5.65}}, "the bound molecule": {"bonded_neighbours_Å": {"H99": "N97 1.02", "H101": "N100 1.02", "S108": "C107 1.83, S109 2.04"}, "bader_charges_e": {"H99": 0.38, "H101": 0.4, "S108": -0.05, "sum over the atoms from the gas": 0.01}, "gap_eV": {"r²SCAN+rVV10": 3.37, "HSE06-D3(BJ)": 4.3}, "dipole_e_Å": 0.58}}, "vibrations": {"method": "r²SCAN+rVV10, harmonic, with imaginary wavenumbers written as negative", "moving_atoms": "C4H10S2", "zero_point_energy_less_the_reactants_eV": 0.03, "wavenumbers_per_cm": [3115, 3102, 3088, 3080, 3069, 3063, 3022, 3018, 3010, 3007, 1499, 1489, 1481, 1477, 1450, 1447, 1393, 1390, 1290, 1280, 1273, 1265, 1073, 1065, 1053, 1040, 983, 977, 771, 762, 634, 630, 508, 376, 354, 313, 276, 219, 168, 134, 103, 94, 83, 66, 58, 49, 36, 32]}, "positions_Å": "N97 1.26 4.81 14.00; H99 2.13 4.76 14.52; N100 7.09 7.71 14.05; H101 6.43 6.99 14.33; C106 4.13 8.14 16.13; C107 3.42 6.94 15.53; S108 4.52 5.55 15.07; S109 5.31 4.91 16.83; C110 4.05 3.75 17.47; C111 3.90 2.48 16.66; H112 4.84 8.56 15.42; H113 4.66 7.87 17.04; H114 3.40 8.92 16.37; H115 2.64 6.55 16.19; H116 2.97 7.18 14.57; H117 4.41 3.54 18.48; H118 3.11 4.30 17.56; H119 4.84 1.93 16.61; H120 3.56 2.70 15.65; H121 3.16 1.83 17.13"}, "rates": {"about": "Rates are by transition-state theory, from each named method's energies on r²SCAN+rVV10's structures, with a value for each temperature. The spread is the range of the methods' logarithms. rev-vdW-DF2 and optB88-vdW are close kin, so their agreement shows little. Gases are ideal, with their translation, rigid rotation, symmetry number and spin. Calculated vibrations are r²SCAN+rVV10's harmonic ones, of the whole molecule and of the surface's light atoms that it engages. A small imaginary one counts as real, and any under 50 cm⁻¹ is raised to that. Every site is taken to cover 0.2 nm², to match the calculated one, to ignore its neighbours and to trap each molecule that strikes it while it's empty. Desorption follows from that by detailed balance. “At once” marks a constant over kT/h, about 10¹³ s⁻¹, where this theory fails and no spread is given. Tunnelling, other conformers and a weakly bound molecule's free gliding are left out, so the spread isn't the whole error. These are single steps on an ideal face, and not rates of growth.", "celsius": [150, 250, 350, 450], "gas_pressure_Pa": 10, "log10_collisions_with_a_site_per_second": [4.4, 4.3, 4.3, 4.2], "the_whole_molecule": {"vibrations": "calculated", "entropy_of_adsorption_J_per_mol_K_at_250_C_and_1_bar": -170, "desorption": {"log10_prefactor_per_second_at_250_C": 17.0, "arrhenius_activation_energy_eV_at_250_C": {"r²SCAN+rVV10": 0.62, "rev-vdW-DF2": 0.55, "optB88-vdW": 0.76, "HSE06-D3(BJ)": 0.78, "ωB97M-V": 0.68}, "log10_rate_constant_per_second": {"r²SCAN+rVV10": [9.6, 11.1, 12.0, 12.7], "rev-vdW-DF2": [10.4, 11.7, 12.5, 13.1], "optB88-vdW": [7.9, 9.7, 10.9, 11.7], "HSE06-D3(BJ)": [7.7, 9.5, 10.7, 11.5], "ωB97M-V": [8.8, 10.4, 11.5, 12.2], "spread": [2.7, 2.2, 1.8, 1.6]}}, "log10_share_of_sites_taken_if_it_did_not_react": {"r²SCAN+rVV10": [-5.3, -6.7, -7.7, -8.4], "rev-vdW-DF2": [-6.1, -7.4, -8.3, -8.9], "optB88-vdW": [-3.6, -5.4, -6.6, -7.4], "HSE06-D3(BJ)": [-3.4, -5.2, -6.4, -7.3], "ωB97M-V": [-4.5, -6.1, -7.2, -7.9], "spread": [2.7, 2.2, 1.9, 1.6]}}}, "run_times": ["placing of the adsorbate's starts, by geometry alone: 6 s on 4 vCPUs (AMD EPYC).", "relaxations with a learned potential, and not DFT, 2 runs (121 atoms): 2 to 35 s each on one shared H100.", "anneals by molecular dynamics, and relaxations with a learned potential, and not DFT (121 atoms): 53 s on one shared H100.", "search for poses with the learned potential PET-MAD-S 1.6.0 and D3 (121 atoms): 1,680 s on 16 vCPUs (AMD EPYC).", "r²SCAN+rVV10 relaxation, with the learned potential PET-MAD choosing the steps, 8 runs (105 to 121 atoms): 31 to 116 s each on 16 vCPUs (AMD EPYC, Intel Xeon).", "r²SCAN+rVV10 single point, with a search for lower electronic states, 3 runs (105 to 121 atoms): 36 to 136 s each on 16 vCPUs (AMD EPYC, Intel Xeon).", "r²SCAN+rVV10 relaxation of a molecule in the DFT code, with the learned potential PET-MAD choosing the steps (16 atoms): 32 s on 8 vCPUs (AMD EPYC).", "r²SCAN+rVV10 single point of a molecule in the DFT code, with a search for lower electronic states (16 atoms): 32 s on 8 vCPUs (AMD EPYC).", "r²SCAN+rVV10 force constants by finite differences in the DFT code, 2 runs (121 atoms): 364 to 628 s each on 16 vCPUs (AMD EPYC, Intel Xeon).", "r²SCAN+rVV10 force constants by finite differences in the DFT code (16 atoms): 843 s on 8 vCPUs (Intel Xeon).", "rev-vdW-DF2 single point, with a search for lower electronic states, 2 runs (105 to 121 atoms): 25 to 37 s each on 16 vCPUs (AMD EPYC).", "optB88-vdW single point, with a search for lower electronic states, 2 runs (105 to 121 atoms): 31 to 91 s each on 16 vCPUs (AMD EPYC, Intel Xeon).", "HSE06-D3(BJ) single point, with a search for lower electronic states (105 atoms): 18 s on one H200.", "ωB97M-V single point, with a search for lower electronic states (105 atoms): 30 s on one H100.", "rev-vdW-DF2 single point of a molecule in the DFT code, with a search for lower electronic states (16 atoms): 74 s on 8 vCPUs (Intel Xeon).", "optB88-vdW single point of a molecule in the DFT code, with a search for lower electronic states (16 atoms): 60 s on 8 vCPUs (Intel Xeon).", "HSE06-D3(BJ) single point of a molecule in the DFT code, with a search for lower electronic states (16 atoms): 62 s on 8 vCPUs (Intel Xeon).", "ωB97M-V single point of a molecule in the DFT code, with a search for lower electronic states (16 atoms): 131 s on 8 vCPUs (Intel Xeon).", "HSE06-D3(BJ) single point, with a search for lower electronic states (121 atoms): 150 s on 16 vCPUs (AMD EPYC).", "ωB97M-V single point, with a search for lower electronic states (121 atoms): 1,209 s on 16 vCPUs (Intel Xeon)."]}